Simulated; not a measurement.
{"series": "Exchange of acac in M(acac)3 with NH3, in the gas", "what_changes": "the central atom, M", "about": "These values are gathered from the members' own records, and the series may have further members that aren't given here. A pair of members is compared in the methods that have both. The methods disagree on it if two put it in opposite orders, each by more than any stated margin, and it's otherwise too close to tell if one is within that margin. Signs are counted likewise. A percentage is null where the mean size is within the margin. Agreement between methods doesn't show that they're right.", "quantities": [{"quantity": "the reaction's enthalpy at 298 K, in kJ/mol", "methods_and_checks": ["Single points, in Gaussian bases, on PBE0-D3(BJ) structures, with shared vibrational and spin–orbit terms. CCSD(T) is in a triple-zeta basis, with MP2's correction to quadruple zeta. A member may never have been made. The check that follows covers only the members that are marked as within it. On 30 measured exchange enthalpies (nearly all the mean, per ligand, of replacing all of a centre's halides, methyls or hydrides with HF or water), ωB97M-V is off by a mean of 5 kJ/mol (11%), and passes the marks that were set beforehand."], "members": [{"member": "Cr(acac)3", "ωB97M-V": 160.1, "PBE0-D3(BJ)": 150.2, "r²SCAN-D4": 158.8, "ωB97M(2)": 160.0}, {"member": "Mo(acac)3", "ωB97M-V": 163.1, "PBE0-D3(BJ)": 150.8, "r²SCAN-D4": 162.4, "ωB97M(2)": 166.1}, {"member": "Fe(acac)3", "note": "The methods disagree on the spin of Fe(acac)3: the doublet is lower in ωB97M(2). Every value is for the sextet. ", "ωB97M-V": 96.0, "PBE0-D3(BJ)": 85.9, "r²SCAN-D4": 93.6, "ωB97M(2)": 96.1}, {"member": "Ru(acac)3", "ωB97M-V": 134.1, "PBE0-D3(BJ)": 121.2, "r²SCAN-D4": 137.0, "ωB97M(2)": 141.2}, {"member": "Co(acac)3", "note": "The methods disagree on the spin of Co(NH2)(acac)2: the broken-symmetry singlet (a mixture of spins, with ⟨S²⟩ = 0.48 in ωB97M-V) is lower in r²SCAN-D4 and ωB97M(2). Every value is for the triplet.", "ωB97M-V": 142.5, "PBE0-D3(BJ)": 109.1, "r²SCAN-D4": 144.8, "ωB97M(2)": 165.6}, {"member": "Rh(acac)3", "ωB97M-V": 148.1, "PBE0-D3(BJ)": 139.0, "r²SCAN-D4": 152.4, "ωB97M(2)": 157.0}, {"member": "Ir(acac)3", "ωB97M-V": 140.4, "PBE0-D3(BJ)": 131.3, "r²SCAN-D4": 134.5, "ωB97M(2)": 145.6}, {"member": "Al(acac)3", "ωB97M-V": 134.3, "PBE0-D3(BJ)": 124.8, "r²SCAN-D4": 134.3, "ωB97M(2)": 132.7}, {"member": "Ga(acac)3", "ωB97M-V": 88.9, "PBE0-D3(BJ)": 79.3, "r²SCAN-D4": 91.2, "ωB97M(2)": 90.8}, {"member": "In(acac)3", "ωB97M-V": 105.5, "PBE0-D3(BJ)": 95.7, "r²SCAN-D4": 107.3, "ωB97M(2)": 107.8}], "agreement": {"margin": 4.0, "all methods": {"on_each_member's_sign": {"agree": 10, "disagree": 0}, "on_each_pair's_order": {"agree": 33, "disagree": 5, "too_close_to_tell": 7}}, "PBE0-D3(BJ) against ωB97M-V": {"on_each_member's_sign": {"agree": 10, "disagree": 0}, "on_each_pair's_order": {"agree": 40, "disagree": 2, "too_close_to_tell": 3}, "mean_difference": -12.6, "mean_absolute_difference_as_percent_of_the_mean_size": 9.6, "mean_absolute_difference_in_changes_between_members_as_percent_of_their_mean_size": 19.2}, "r²SCAN-D4 against ωB97M-V": {"on_each_member's_sign": {"agree": 10, "disagree": 0}, "on_each_pair's_order": {"agree": 39, "disagree": 0, "too_close_to_tell": 6}, "mean_difference": 0.33, "mean_absolute_difference_as_percent_of_the_mean_size": 1.8, "mean_absolute_difference_in_changes_between_members_as_percent_of_their_mean_size": 11.6}, "ωB97M(2) against ωB97M-V": {"on_each_member's_sign": {"agree": 10, "disagree": 0}, "on_each_pair's_order": {"agree": 38, "disagree": 2, "too_close_to_tell": 5}, "mean_difference": 4.99, "mean_absolute_difference_as_percent_of_the_mean_size": 4.1, "mean_absolute_difference_in_changes_between_members_as_percent_of_their_mean_size": 24.3}}}, {"quantity": "the saddle point's enthalpy over the separate reactants at 298 K, in kJ/mol", "methods_and_checks": ["Single points, in Gaussian bases, on PBE0-D3(BJ) structures, with shared vibrational and spin–orbit terms. CCSD(T) is in a triple-zeta basis, with MP2's correction to quadruple zeta. A member may never have been made. The check that follows covers only the members that are marked as within it. A check on 9 measured activation energies (of β-hydride elimination from alkyls of B, Al and Ga, and of the decay of SiH4, Si2H6 and GeH4) missed its marks, as only 5 gave a saddle in PBE0. With ωB97M-V added for such saddles, 9 of the same cases give one, and ωB97M-V is off by a mean of 10 kJ/mol (6.3%), and most on Si2H6, whose saddle lies under its products. Its changes between like molecules are 83% off, and too few are clear for a verdict. Any complex of the two reactants isn't calculated here. Where a Lewis acid meets a base such as NH3 or H2O, the barrier from their complex can be higher by 100 kJ/mol or more."], "members": [{"member": "Cr(acac)3", "note": "In enthalpy the saddle lies below the separate products, so parting those takes more than this barrier. ", "ωB97M-V": 130.3, "PBE0-D3(BJ)": 127.2, "r²SCAN-D4": 134.5, "ωB97M(2)": 133.4}, {"member": "Mo(acac)3", "note": "In enthalpy the saddle lies below the separate products, so parting those takes more than this barrier. ", "ωB97M-V": 131.2, "PBE0-D3(BJ)": 124.3, "r²SCAN-D4": 136.3, "ωB97M(2)": 136.6}, {"member": "Fe(acac)3", "note": "In enthalpy the saddle lies below the separate products, so parting those takes more than this barrier. The methods disagree on the spin of Fe(acac)3: the doublet is lower in ωB97M(2). Every value is for the sextet. ", "ωB97M-V": 81.2, "PBE0-D3(BJ)": 64.3, "r²SCAN-D4": 68.5, "ωB97M(2)": 83.4}, {"member": "Ru(acac)3", "note": "In enthalpy the saddle lies below the separate products, so parting those takes more than this barrier. ", "ωB97M-V": 105.0, "PBE0-D3(BJ)": 102.5, "r²SCAN-D4": 109.0, "ωB97M(2)": 111.2}, {"member": "Co(acac)3", "note": "The saddle is a singlet, and leads to products of that spin or to their complex. Reaching the triplet product needs a change of spin, and a saddle in that spin may lie lower. In enthalpy the saddle lies below the separate products, so parting those takes more than this barrier. The methods disagree on the spin of Co(NH2)(acac)2: the broken-symmetry singlet (a mixture of spins, with ⟨S²⟩ = 0.48 in ωB97M-V) is lower in r²SCAN-D4 and ωB97M(2). Every value is for the triplet.", "ωB97M-V": 112.5, "PBE0-D3(BJ)": 112.0, "r²SCAN-D4": 122.2, "ωB97M(2)": 111.5}, {"member": "Rh(acac)3", "note": "In enthalpy the saddle lies below the separate products, so parting those takes more than this barrier. ", "ωB97M-V": 103.1, "PBE0-D3(BJ)": 104.1, "r²SCAN-D4": 113.0, "ωB97M(2)": 109.5}, {"member": "Al(acac)3", "note": "PBE0-D3(BJ) gave no saddle here that could be followed down to both sides, so for this barrier the structures and vibrations of the saddle and the reactants are ωB97M-V's. In enthalpy the saddle lies below the separate products, so parting those takes more than this barrier.", "ωB97M-V": 132.0, "PBE0-D3(BJ)": 126.2, "r²SCAN-D4": 131.0, "ωB97M(2)": 134.2}, {"member": "In(acac)3", "note": "PBE0-D3(BJ) gave no saddle here that could be followed down to both sides, so for this barrier the structures and vibrations of the saddle and the reactants are ωB97M-V's. In enthalpy the saddle lies below the separate products, so parting those takes more than this barrier.", "ωB97M-V": 81.9, "PBE0-D3(BJ)": 67.9, "r²SCAN-D4": 77.4, "ωB97M(2)": 86.3}], "agreement": {"margin": 4.0, "all methods": {"on_each_member's_sign": {"agree": 8, "disagree": 0}, "on_each_pair's_order": {"agree": 21, "disagree": 0, "too_close_to_tell": 7}}, "PBE0-D3(BJ) against ωB97M-V": {"on_each_member's_sign": {"agree": 8, "disagree": 0}, "on_each_pair's_order": {"agree": 23, "disagree": 0, "too_close_to_tell": 5}, "mean_difference": -6.09, "mean_absolute_difference_as_percent_of_the_mean_size": 5.8, "mean_absolute_difference_in_changes_between_members_as_percent_of_their_mean_size": 30.2}, "r²SCAN-D4 against ωB97M-V": {"on_each_member's_sign": {"agree": 8, "disagree": 0}, "on_each_pair's_order": {"agree": 23, "disagree": 0, "too_close_to_tell": 5}, "mean_difference": 1.84, "mean_absolute_difference_as_percent_of_the_mean_size": 5.8, "mean_absolute_difference_in_changes_between_members_as_percent_of_their_mean_size": 35.8}, "ωB97M(2) against ωB97M-V": {"on_each_member's_sign": {"agree": 8, "disagree": 0}, "on_each_pair's_order": {"agree": 21, "disagree": 0, "too_close_to_tell": 7}, "mean_difference": 3.61, "mean_absolute_difference_as_percent_of_the_mean_size": 3.5, "mean_absolute_difference_in_changes_between_members_as_percent_of_their_mean_size": 12.0}}}]}